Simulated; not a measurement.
{"formula": "Sc3In2Ga", "space_group": "P4/mmm", "property": "phonon-limited electrical resistivity", "method": {"name": "An attempt at harmonic phonons and their coupling to each spin's electrons by linear response in PBEsol, without spin–orbit coupling, and then at the Boltzmann equation with the spins held as they came out, whose result our own script scales to the converged plasma energies", "program": "dft"}, "notes": ["In and Ga are ordered here on sites with like surroundings, over which a real sample may mix them at random. The resistivity is the ordered model's. Scattering by disorder is left out, and can far outweigh the phonons', so the disordered alloy's may be many times higher.", "Magnons and disorder of the spins are left out. They add to the resistivity and mix the two spins' currents, the more so the nearer the ordering temperature is, which isn't calculated here.", "These numbers are for spins that are held in order, which can itself make directions differ. If the real crystal orders only below 300 K, or not at all, then at 300 K its current isn't polarised, and any disordered moments may scatter more than the phonons do.", "It's in PBEsol since we don't run r²SCAN's linear response on magnets.", "The remaining notes are on the crystal's structure and ground state.", "r²SCAN can give a metal moments that are too large, or that the real one lacks, and can choose the wrong order."], "caution": "Some of these results are doubtful; see the notes after them.", "values": {"resistivity_300K_microohm_cm": null}, "structure": {"cell": {"a": 3.157, "c": 12.664}, "sites": [["Sc", "1a", 0, 0, 0], ["Sc", "2g", 0, 0, 0.3504], ["In", "2h", 0.5, 0.5, 0.1738], ["Ga", "1d", 0.5, 0.5, 0.5]], "relaxed_in": "r²SCAN", "starting_structure": "a calculated one from the Alexandria database"}, "ground_state": {"method": "r²SCAN", "program": "dft", "energy_above_hull_meV_per_atom": 19, "magnetic_order": "antiferromagnetic", "kind_of_order_is_decided_in_this_method": false}, "notes_on_the_results": {"notes": ["No value is given. PBEsol loses or turns 55% of its moments, so the response would be of another state than the ground state's. Either state may be the real one.", "The run's numbers follow all the same. They may be far off.", "The DFT code relaxed the crystal again in PBEsol, starting from the ground state's magnetic order, where its volume is 3.1% smaller and its cell's proportions change by 2%. The moments within its atoms' spheres are 60% below the ground state's. Linear response gave its harmonic phonons and their coupling to each spin's electrons, on a mesh that stands for a supercell 13 Å wide.", "With the spins held as they came out, the Boltzmann equation gives a perfect crystal 33.6 μΩ cm from phonons at 300 K, as the inverse of its mean conductivity. It is 28.1 in the plane of a and b, and 55.1 along c. The mean free path, weighted by the current, is 6.66 nm.", "Carriers, in PBEsol: those of each spin have a plasma energy of 2.46 eV and 0.40 states per eV per atom, with λ = 0.30 and λ_tr = 0.37. λ_tr counts each collision by how much it turns the current.", "The two spins conduct alike along every direction, so the current isn't polarised.", "By Drude's formula, the resistivity is scaled from the plasma energies on the Fermi surface's mesh to the converged ones. On half as many points along each axis of that mesh, it differs by up to 7%. For any spin that carries much of the current, the full mesh's density of states is within 3% of the converged one. The phonons' own mesh wasn't refined. At q = (0, 0, 0.25), q = (0.5, 0, 0.25) and q = (0.5, 0.5, 0.25) in the reciprocal axes of the cell that is given, where a distortion would double the magnetic cell, the phonons are merely interpolated, so an instability there could be missed.", "The remaining notes are on the crystal's structure and ground state.", "The magnetic order is undecided, since the lowest states are too close to rank with confidence."], "on_the_method": {"known_error": "It leaves out magnons and disorder of the spins, and in our tests it gave 0.24 to 0.79 times the measured resistivities of seven magnets that are ordered at 300 K, and Fe's current a polarisation of 21%, against 77% measured in a film (arXiv:2412.20531). Those runs had passed the checks that this one failed."}}, "run_times": {"this_property": ["PBEsol single point, 2 runs (12 atoms, spin-polarised): 12 s (49 k-points) and 18 s (484 k-points) on 4 vCPUs.", "PBEsol relaxation (12 atoms, 144 k-points, spin-polarised, 5 steps): 14 s on 16 vCPUs (Intel Xeon).", "PBEsol DFPT electron–phonon coupling with its ground state and Boltzmann resistivity (12 atoms, 432 k-points, 16-point q-mesh, 8,192-point fine k- and q-mesh, spin-polarised): 1.9 h on 60 vCPUs (Intel Xeon).", "Together these used 116 vCPU-hours."]}}